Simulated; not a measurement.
{"formula": "Pr2(HPO3)3·H2O", "space_group": "P2_1/c", "property": "point defect", "of": {"defect": "La on Pr's site", "site": ["Pr", "4e", 0.317, 0.0791, 0.2676]}, "method": {"name": "HSE06 supercell at one k-point, with the atoms held where r²SCAN left them after a search in PBEsol, and corrected for its size", "program": "VASP 6.6.1, with our DFT code for the band gap and the permittivities, and pydefect 0.10.1 for the correction", "known_error": "This sort of defect wasn't checked systematically, but donors' levels deeper than 0.1 eV were 0.3 eV from measured ones on average, and anion vacancies' 0.5 eV."}, "notes": ["An electron that might trap itself beside it wasn't sought.", "The remaining notes are on the crystal's structure and ground state.", "Pr is calculated as trivalent, with its 4f electrons held in the core, so their moment and levels are left out. Its PAW file is pslibrary's, regenerated with an added f projector that was set by agreement with VASP.", "The gap in r²SCAN is usually too narrow, but the 4f levels that are left out, above all Pr's and Tb's, can really lie inside a wide gap, and make the real one narrower still."], "caution": "Some of these results are doubtful; see the notes after them.", "structure": {"cell": {"a": 9.634, "b": 8.048, "c": 13.611, "beta": 113.51}, "sites": [["Pr", "4e", 0.0903, 0.2129, 0.4619], ["Pr", "4e", 0.317, 0.0791, 0.2676], ["H", "4e", 0.1439, 0.7453, 0.3339], ["H", "4e", 0.2784, 0.0713, 0.8298], ["H", "4e", 0.3053, 0.7294, 0.5213], ["H", "4e", 0.3603, 0.0307, 0.7515], ["H", "4e", 0.5026, 0.6077, 0.4794], ["P", "4e", 0.0446, 0.6159, 0.3289], ["P", "4e", 0.2678, 0.6953, 0.1001], ["P", "4e", 0.4447, 0.2489, 0.0542], ["O", "4e", 0.0571, 0.1682, 0.1142], ["O", "4e", 0.0609, 0.0885, 0.2895], ["O", "4e", 0.1398, 0.0362, 0.8797], ["O", "4e", 0.1444, 0.5641, 0.0446], ["O", "4e", 0.1924, 0.6718, 0.6435], ["O", "4e", 0.3362, 0.1894, 0.1052], ["O", "4e", 0.3447, 0.1165, 0.7973], ["O", "4e", 0.3431, 0.1557, 0.4529], ["O", "4e", 0.4115, 0.6185, 0.181], ["O", "4e", 0.4179, 0.6597, 0.8707]], "relaxed_in": "r²SCAN", "starting_structure": "a measured one from the Crystallography Open Database"}, "values": {"stable_charges": null, "transition_levels": null}, "ground_state": {"method": "r²SCAN", "program": "our DFT code", "energy_above_hull_meV_per_atom": 29, "magnetic_order_without_4f_moments": "none"}, "notes_on_the_results": {"notes": ["Charges from +2 to −2 were calculated, in a supercell of 160 atoms whose images lie 12.6 Å apart. There, at one mean-value k-point, away from Γ, VASP relaxed 17 defect structures with PBEsol, and then, with r²SCAN, the best at each charge that the defect held. A relaxation stops, often at its first step in the second functional, once it is predicted to gain under 4 meV more in the first or 8 meV in the second, and that gain is counted. One that runs out of steps may have up to 50 meV left. The size correction (after Kumagai and Oba) uses a static permittivity of 6.5 to 7.5 by axis. Of two sites it is on the one that is lowest at a charge of 0, by 0.02 eV in PBEsol. Its other charges were started only there, and on another site its levels may differ.", "VASP then ran HSE06 on four of the defect's structures and on the perfect cell, with the atoms held. Those are the states that were stable in r²SCAN or might become so, and the hybrid hasn't tested any other charge. The valence-band top is the perfect cell's highest level, moved by r²SCAN's step from its k-point to the true top, and the gap of 7.4 eV is HSE06's by our DFT code. The 4f electrons of Pr are held in the core, so any band edge, level or trapping that they would bring is left out.", "Its levels in HSE06 aren't settled, since the study in r²SCAN, with self-interaction taken out, traps a hole on it, and the hybrid binds it less than that study does, and by under 0.6 eV if at all, on a structure from that study.", "Counting from the valence-band top, the study from r²SCAN's energies, in the same gap, has (+1/0) at 0.98 eV; (0/−2) at 6.62 eV. That study's energy at a charge of +1 isn't plain r²SCAN's, whose self-interaction tends to spread a carrier. The trapped hole's energy is taken from its orbital, as calculated in the same structure without that carrier. Not all of that study's levels are settled.", "These further numbers aren't settled. By HSE06's own states, at +1, 0, −1 and −2, (+1/0) lies 0.09 eV above the valence-band top, and (0/−2) lies 0.67 eV below the conduction-band bottom."]}, "run_times": {"this_property": ["Our DFT code, r²SCAN single point (80 atoms, 12 k-points): 16 s on 16 vCPUs (Intel Xeon).", "Our DFT code, HSE06 single point with band energies (80 atoms, 9 k-points, bands at 2 k-points): 4.7 min on 32 vCPUs (Intel Xeon).", "Our DFT code, r²SCAN single point with band energies (80 atoms, 24 k-points, bands at 4 k-points): 43 s on 16 vCPUs (Intel Xeon).", "Our DFT code, r²SCAN DFPT Γ-point phonons, permittivity and Born charges with their ground state (80 atoms, 12 k-points): 75 min on 16 vCPUs (AMD EPYC).", "pydefect, finite-size charge corrections, 26 runs: 2 to 8 s each on 4 vCPUs (AMD EPYC), summing to 74 s.", "Its runs, timed or not, include those on the perfect crystal, and the semilocal search for the defect's structures."]}}